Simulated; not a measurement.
{"formula": "Sr(VO)2(PO4)2·4H2O", "space_group": "Cc", "property": "magnetic ground state among collinear orders", "method": {"name": "r²SCAN+U (U = 1 eV on V)", "program": "dft", "known_error": "On oxides and halides with a U in our tests, it told rightly whether a magnet has a net moment or is an antiferromagnet in 158 of 184, missed measured ordered moments by 0.3 μB on average, and gave an order to 10 of 11 that really have none. Its competing phases and elements may have used any of our builds. Put on one zero, their energies agreed within 0.13 meV per atom in nine of ten, but about one magnetic run in fifty ended in another state."}, "notes": ["The moments are spins alone, and a site's is that within a sphere whose radius is about 0.4 of its atom's shortest bond.", "A label such as V1 counts that element's sites, in the structure's order.", "A U can give moments to a compound with one d electron that really has none, as it does the metal SrVO₃, and VO₂, whose ions really pair."], "caution": "Some of these results are doubtful; see the notes after them.", "structure": {"cell": {"a": 9.015, "b": 8.996, "c": 12.818, "beta": 100.48}, "sites": [["Sr", "4a", 0.0067, 0.1902, 0.0009], ["V", "4a", 0.1226, 0.1098, 0.7044], ["V", "4a", 0.1484, 0.3853, 0.2925], ["H", "4a", 0.0575, 0.144, 0.4488], ["H", "4a", 0.2254, 0.5014, 0.5004], ["H", "4a", 0.2049, 0.0682, 0.5059], ["H", "4a", 0.1967, 0.3403, 0.5409], ["H", "4a", 0.3415, 0.288, 0.0595], ["H", "4a", 0.2966, 0.3166, 0.9345], ["H", "4a", 0.4176, 0.0039, 0.4323], ["H", "4a", 0.4327, 0.0248, 0.0549], ["P", "4a", 0.386, 0.1403, 0.2455], ["P", "4a", 0.3864, 0.3598, 0.7478], ["O", "4a", -0.002, 0.4619, 0.8169], ["O", "4a", 0.0044, 0.2287, 0.3264], ["O", "4a", 0.0992, 0.0874, 0.5135], ["O", "4a", 0.111, 0.3689, 0.1663], ["O", "4a", 0.1381, 0.1164, 0.8306], ["O", "4a", 0.2136, 0.3957, 0.4786], ["O", "4a", 0.2591, 0.315, 1.0008], ["O", "4a", 0.2588, 0.0533, 0.1765], ["O", "4a", 0.277, 0.2558, 0.6757], ["O", "4a", 0.3053, 0.4561, 0.8186], ["O", "4a", 0.3243, 0.2442, 0.323], ["O", "4a", 0.3886, 0.0404, 0.4977], ["O", "4a", 0.4599, 0.4544, 0.6705], ["O", "4a", 0.4655, 0.2278, 0.167]], "relaxed_in": "r²SCAN+U (U = 1 eV on V)", "starting_structure": "a measured one from the Crystallography Open Database"}, "values": {"magnetic_order": "ferromagnetic", "kind_of_order_is_decided_in_this_method": false, "net_moment_μB_per_formula_unit": 2.0, "magnetisation_T": 0.091, "site_moments_μB": {"V1": 0.72, "V2": 0.72, "O4": -0.12, "O5": -0.12}, "list_of_orders": [{"order": "spins opposed in all of the V1–V2 pairs at 4.59 Å, none at 4.62 Å and none at 5.87 Å", "energy_meV_per_magnetic_atom": -0.2}, {"order": "spins opposed in none of the V1–V2 pairs at 4.59 Å, all at 4.62 Å and none at 5.87 Å", "energy_meV_per_magnetic_atom": -0.2}, {"order": "spins opposed in all of the V1–V2 pairs at 4.59 Å, none at 4.62 Å and all at 5.87 Å", "energy_meV_per_magnetic_atom": -0.2}, {"order": "spins opposed in none of the V1–V2 pairs at 4.59 Å, all at 4.62 Å and all at 5.87 Å", "energy_meV_per_magnetic_atom": -0.2}, {"order": "parallel spins", "energy_meV_per_magnetic_atom": 0}]}, "ground_state": {"method": "r²SCAN+U", "program": "dft", "energy_above_hull_meV_per_atom": 0}, "notes_on_the_results": {"notes": ["By their coarse meshes of k-points, the list's energies can be several meV off.", "The lowest orders that were compared lie within 1 meV per magnetic atom of each other, so in this method the crystal would order only below about 10 K, if at all, unless other pairs of spins couple more strongly.", "The magnetic order is undecided, since the lowest states are too close to rank with confidence. One of them has opposed spins and no net moment, and the values are for another.", "No state is clearly lower than this one, of those found from 13 collinear starts. The list's distances and energies, per V, are from rougher runs with fewer k-points, on the structure relaxed from parallel spins. With the full k-points, and relaxed only where that promised a gain, the best other state lies 0.2 meV per V lower. That is so slight that parallel spins are shown by convention. The gap depends on the order: in r²SCAN+U and on the same k-points, another state, with opposed spins and no net moment, has a gap that is 0.23 eV wider. The list leaves out further states, from 0.0 up.", "The electrons with a U may settle in several states, and this is the lowest that a search found in this cell."]}}